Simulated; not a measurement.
{"formula": "WFe4Pt5", "space_group": "P4/mmm", "property": "relaxed structure and formation energy", "method": {"name": "r²SCAN", "program": "our DFT code", "known_error": "On magnetic metals in our tests, it missed measured formation enthalpies by 0.08 eV per atom and volumes by 2% on average. Its competing phases and elements may have used any of our builds. Put on one zero, their energies agreed within 0.13 meV per atom in nine of ten, but about one magnetic run in fifty ended in another state."}, "notes": ["A learned potential took the relaxation's first steps, and DFT finished it. No distortion of lower symmetry was looked for, except any that an order of spins or orbitals brings, so the crystal may be unstable against one.", "The values with spin–orbit coupling rest on a further run, with no atom moved and the spins started along c. All the others leave it out. In our tests on six compounds, our DFT code and VASP differed by 0.01 eV per atom on average in the coupling's effect on the formation energy.", "The hull is built from a list of measured and predicted phases of these elements, in the same method. Most of those were relaxed by a learned potential and then loosely by DFT, which in a few left the potential's cell as it was.", "In our tests the cohesive energies of 22 transition metals missed by 0.4 eV per atom on average, and a compound carries its elements' errors in proportion.", "The states at the Fermi level are averaged over about 0.1 eV.", "A label such as Fe1 counts that element's sites, in the structure's order.", "The formation energy is relative to bcc W, ferromagnetic bcc Fe and fcc Pt.", "Our list of phases has no other structure of this formula, so none was compared.", "r²SCAN puts the magnetic metals Cr, Fe and Co too low in energy beside many of their compounds, so one that has been made can seem unstable, most of all where that element is among its competing phases. In our tests, the formation energies of CoSb, Co₂P, Zr₂Co, HfCo₂, FeGe, FeSi and Cr₃Si lay about 0.1 to 0.2 eV per atom above measured ones, but those of Pt's alloys with Cr or Fe (CrPt₃, FePt, FePt₃ and Fe₃Pt) lay about as far below.", "r²SCAN can give a metal moments that are too large, or that the real one lacks, and can choose the wrong order."], "caution": "Some of these results are doubtful; see the notes after them.", "structure": {"cell": {"a": 2.735, "c": 18.991}, "sites": [["W", "1a", 0, 0, 0], ["Fe", "2g", 0, 0, 0.2063], ["Fe", "2g", 0, 0, 0.402], ["Pt", "1d", 0.5, 0.5, 0.5], ["Pt", "2h", 0.5, 0.5, 0.1045], ["Pt", "2h", 0.5, 0.5, 0.304]], "relaxed_in": "r²SCAN", "before_relaxation": {"source": "a calculated one from the Alexandria database", "space_group": "P4/mmm", "cell": {"a": 2.751, "c": 18.975}, "sites": [["W", "1a", 0, 0, 0], ["Fe", "2g", 0, 0, 0.2066], ["Fe", "2g", 0, 0, 0.4021], ["Pt", "1d", 0.5, 0.5, 0.5], ["Pt", "2h", 0.5, 0.5, 0.1061], ["Pt", "2h", 0.5, 0.5, 0.3039]]}}, "values": {"formation_energy_eV_per_atom": -0.314, "energy_above_hull_meV_per_atom": 11, "cohesive_energy_eV_per_atom": 5.82, "band_gap_eV": 0.0, "states_at_fermi_level_per_eV_per_atom": 0.57, "unenhanced_sommerfeld_coefficient_mJ_per_K2_per_mol_of_atoms": 1.34, "density_g_per_cm3": 16.16, "volume_Å3_per_atom": 14.21, "magnetic_order": "antiferromagnetic", "kind_of_order_is_decided_in_this_method": false, "net_moment_μB_per_formula_unit": 0.0, "formation_energy_with_spin_orbit_eV_per_atom": -0.299, "band_gap_with_spin_orbit_eV": 0.0, "states_at_fermi_level_with_spin_orbit_per_eV_per_atom": 0.56, "dimensions_of_bonding": 3, "is_polar": false, "nearest_neighbours_Å": {"Fe–Pt": 2.68, "W–W": 2.74}, "neighbours": {"W": "4 W at 2.74 Å and 8 Pt at 2.77 Å [cuboctahedron]", "Fe1": "8 Pt (4 at 2.68 and 4 at 2.73 Å) and 4 Fe at 2.74 Å [cuboctahedron]", "Fe2": "8 Pt at 2.68 Å and 4 Fe at 2.74 Å [cuboctahedron]", "Pt1": "8 Fe at 2.68 Å and 4 Pt at 2.74 Å [cuboctahedron]", "Pt2": "4 Fe at 2.73 Å, 4 Pt at 2.74 Å and 4 W at 2.77 Å [cuboctahedron]", "Pt3": "8 Fe at 2.68 Å and 4 Pt at 2.74 Å [cuboctahedron]"}, "shortest_distances_of_other_pairs_Å": {"W–Fe": 3.92}, "lowest_mixture_of_other_formulas": [{"formula": "FePt", "space_group": "P4/mmm", "share_of_atoms": 0.8, "formation_energy_eV_per_atom": -0.341, "structure_is_from": "the Materials Project"}, {"formula": "WPt2", "space_group": "Immm", "share_of_atoms": 0.15, "formation_energy_eV_per_atom": -0.348, "structure_is_from": "the Materials Project"}, {"formula": "W", "share_of_atoms": 0.05}], "energy_above_that_mixture_meV_per_atom": 11}, "notes_on_the_results": {"notes": ["The magnetic order is undecided, since the lowest states are too close to rank with confidence."]}, "run_times": {"relaxation_and_ground_state": ["The learned potential PET-OMat, first guess at the structure, which DFT may not use (10 atoms): 10 s on 4 vCPUs (AMD EPYC).", "Our DFT code, r²SCAN single point, 14 runs: from 9 s (10 atoms, 242 k-points, light settings) to 46 s (20 atoms, 121 k-points, spin-polarised, light settings) on 4 vCPUs (AMD EPYC), summing to 5.0 min.", "Our DFT code, r²SCAN single point, 20 runs (spin-polarised): from 7 s (20 atoms, 128 k-points, light settings) to 44 s (40 atoms, 64 k-points, light settings) on 16 vCPUs, summing to 6.7 min.", "Our DFT code, r²SCAN relaxation, 6 runs (spin-polarised): from 14 s (10 atoms, 256 k-points, 5 steps) to 31 s (20 atoms, 196 k-points, 5 steps) on 16 vCPUs, summing to 2.2 min.", "Our DFT code, r²SCAN single point, 2 runs (20 atoms, 128 k-points, spin-polarised, light settings): 27 to 32 s each on 16 vCPUs (AMD EPYC).", "Our DFT code, r²SCAN single point, 2 runs (20 atoms, 121 k-points, spin-polarised, light settings): 78 to 80 s each on 4 vCPUs (AMD EPYC).", "Our DFT code, r²SCAN relaxation (20 atoms, 169 k-points, spin-polarised, 6 steps): 3.3 min on 16 vCPUs (AMD EPYC).", "Our DFT code, r²SCAN single point with band energies (20 atoms, 338 k-points, bands at 124 k-points, spin-polarised): 59 s on 16 vCPUs (AMD EPYC).", "Our DFT code, r²SCAN single point with density of states (20 atoms, 121 k-points, 968-point k-mesh for the density of states, spin-polarised): 42 s on 16 vCPUs (AMD EPYC).", "Our DFT code, r²SCAN+SOC single point with density of states (20 atoms, 121 k-points, 968-point k-mesh for the density of states): 2.4 min on 16 vCPUs (AMD EPYC).", "Together these used 5.1 vCPU-hours."]}}